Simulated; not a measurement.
{"conductor": "Al3Sc (L12)", "boundary": "Σ3 (112)[1-10] symmetric tilt boundary", "disorientation_deg": 60.0, "guest": "Si in place of Sc", "series": ["The resistance that guests add to the Σ3 (112)[1-10] symmetric tilt boundary of Al3Sc (L12)", "The resistance that Si adds to conductors' grain boundaries"], "method": "Landauer transmission at zero bias between two semi-infinite perfect crystals, from plane-wave PAW DFT in our DFT code, in r²SCAN, PBEsol and LAK (the meta-GGA of Lebeda, Aschebrock and Kümmel), all on one structure. The junction's potential comes from a slab of 236 atoms, with about 15 Å or more of each crystal, k-points that span 38 Å or more, a Gaussian smearing of 0.1 eV and no search for lower electronic states. Each crystal's potential comes from a bulk run of its own. The plane waves fade out smoothly around 330 eV in r²SCAN, 300 eV in PBEsol and 570 eV in LAK. The conductance per area, G, is averaged over the electrons' energies at 300 K, with the atoms at rest, and is summed over 510 inequivalent k-points in r²SCAN, which the program refined. With G₁ and G₂ the perfect crystals' ballistic conductances, the specific resistance is 1/G − (1/G₁ + 1/G₂)/2, a formula that takes the arriving electrons' directions to be randomised. 1 fΩ m² is 10⁻¹⁵ Ω m². Those sizes and methods are of the cell with 1.22 guests per nm². The clean boundary has the same cutoffs, in its own repeat.", "structure_found_by": "The clean boundary is flat, ordered and at 0 K. 9,263 trials on interatomic potentials, ranked by the learned potential PET-MAD, proposed its forms, at the crystal's own composition. r²SCAN relaxed the best in a periodic bicrystal, whose boundaries are about 13 Å apart, and this is the lowest that ended soundly, or the simplest that ties with it. It was then set between two perfect crystals at r²SCAN's lattice, which were held at the offset of that bicrystal's grains, and r²SCAN relaxed the 19 Å between them again, in a slab with about 7 Å or more of each. At 0.61 guests per nm², a learned potential proposed the guest's sites, r²SCAN relaxed 6 of them, and the lowest sound one was taken. Each denser cell starts from that site in a smaller repeat, with no new search, so it needn't be the lowest form at its coverage, and whether it would form wasn't calculated. Every cell was relaxed as a bicrystal with guests at one of its two boundaries, whose grains could part and slide, and then between perfect crystals as the clean one was. The guests are an ordered array, and not a random one. The dilute guest had no moment over 0.1 μB, so no cell has spin.", "tests": "On 15 ordered grain boundaries in 11 conductors, 25 Å of each crystal in the slab changed the resistance by at most 0.5%. Relaxing a region about 10 Å thicker around each of those boundaries changed its resistance by at most 2%. As a second code, SIESTA with TBtrans repeated 200 of our smaller ordered boundaries in PBEsol, on the same structures and by the same formula. Of those, 95 had a guest, and 183 were drawn at random. It gave no result on 2 more. Our DFT code's whole resistance differed from SIESTA's by a median 1.3%, and by at most 20%. In seven null tests, in which the guest was the host's own atom in a shaken supercell, the resistance came within 1.5% of the clean boundary's, and our margin for a real change is twice that. Without the refined run, what the guests add in the main method moved by a median 0.2% of the clean boundary's resistance, and by at most 3%, in 51 cells of 19 cases. A null test at copper's coherent twin was then 3.6% off, so without that run the margin is 7% at a boundary that reflects under a tenth.", "lab_check": "We found no usable measurement of what a known amount of an impurity adds to a boundary's resistance. On elemental metals' clean boundaries this method missed its lab check, as in earlier studies, since real polycrystals resisted up to several times as much.", "the_dilute_site": {"about": "In r²SCAN, PBEsol and RPBE, on r²SCAN's structures, scaled to each method's lattice, at a fixed length and at 0 K. A negative energy favours the boundary over the guest's lowest such site in the bulk. In 20 tests, twice the area moved such an energy by about 0.04 eV on average (3 to 6% of the mean size), and by 0.2 eV at most. The lab check above isn't of these energies.", "sort": "in place of Sc", "distance_from_the_boundary's_plane_A": 1.08, "segregation_energy_eV": {"r²SCAN": -2.17, "PBEsol": -2.01, "RPBE": -1.8}}, "by_coverage": [{"guests_per_nm2": 0.61, "guests'_spacing_along_their_rows_and_between_those_A": [13.6, 12.1], "doubts": ["Some of these results are doubtful; see the notes after them."], "results": {"r²SCAN": {"specific_resistance_fOhm_m2": 1.81, "conductance_per_fOhm_m2": 0.2786, "perfect_crystal's_ballistic_conductance_per_fOhm_m2": 0.562, "percent_of_channels_reflected": 50.4, "program's_estimate_of_the_k_sum's_error_in_the_conductance_percent": 0.6}, "PBEsol": {"specific_resistance_fOhm_m2": 1.77, "conductance_per_fOhm_m2": 0.2821, "perfect_crystal's_ballistic_conductance_per_fOhm_m2": 0.564, "percent_of_channels_reflected": 50.0, "program's_estimate_of_the_k_sum's_error_in_the_conductance_percent": 0.7}, "LAK": {"specific_resistance_fOhm_m2": 1.81, "conductance_per_fOhm_m2": 0.2782, "perfect_crystal's_ballistic_conductance_per_fOhm_m2": 0.562, "percent_of_channels_reflected": 50.5, "program's_estimate_of_the_k_sum's_error_in_the_conductance_percent": 0.5}}, "clean_boundary's_specific_resistance_fOhm_m2": {"r²SCAN": 1.78, "PBEsol": 1.74, "LAK": 1.77}, "added_resistance_fOhm_m2": {"r²SCAN": 0.03, "PBEsol": 0.04, "LAK": 0.04}, "added_as_percent_of_the_clean": {"r²SCAN": 2, "PBEsol": 2, "LAK": 2}, "agreement": "The change is within our margin of 3% in every method.", "in_r²SCAN": {"guest's_neighbours_within_1.25_times_its_shortest_bonds_A": {"Sc": [2.8, 2.8, 2.92], "Al": [2.8, 2.8, 2.84, 2.84, 2.9, 2.9, 3.2, 3.2]}, "widening_over_the_clean_boundary_A": 0.0, "grains'_slide_from_the_start_A": 0.05, "largest_change_in_a_distance_under_3.5_A_from_the_start_A": 0.03, "guest's_Bader_charge_e": -1.43}, "notes_on_the_results": {"doubts": ["In r²SCAN and PBEsol and LAK this cell or the clean one lacks the second, refined self-consistent run, so their difference is less sure.", "In the transmission's longer slab r²SCAN leaves a force of 0.11 eV/Å on a relaxed atom."]}}, {"guests_per_nm2": 1.22, "guests'_spacing_along_their_rows_and_between_those_A": [7.1, 11.6], "doubts": ["Some of these results are doubtful; see the notes after them."], "results": {"r²SCAN": {"specific_resistance_fOhm_m2": 1.76, "conductance_per_fOhm_m2": 0.2825, "perfect_crystal's_ballistic_conductance_per_fOhm_m2": 0.562, "percent_of_channels_reflected": 49.7, "program's_estimate_of_the_k_sum's_error_in_the_conductance_percent": 0.8}, "PBEsol": {"specific_resistance_fOhm_m2": 1.74, "conductance_per_fOhm_m2": 0.285, "perfect_crystal's_ballistic_conductance_per_fOhm_m2": 0.565, "percent_of_channels_reflected": 49.5, "program's_estimate_of_the_k_sum's_error_in_the_conductance_percent": 0.7}, "LAK": {"specific_resistance_fOhm_m2": 1.77, "conductance_per_fOhm_m2": 0.2819, "perfect_crystal's_ballistic_conductance_per_fOhm_m2": 0.561, "percent_of_channels_reflected": 49.8, "program's_estimate_of_the_k_sum's_error_in_the_conductance_percent": 0.8}}, "clean_boundary's_specific_resistance_fOhm_m2": {"r²SCAN": 1.78, "PBEsol": 1.74, "LAK": 1.77}, "added_resistance_fOhm_m2": {"r²SCAN": -0.02, "PBEsol": 0.0, "LAK": -0.01}, "added_as_percent_of_the_clean": {"r²SCAN": -1, "PBEsol": 0, "LAK": 0}, "agreement": "The change is within our margin of 3% in every method.", "in_r²SCAN": {"guest's_neighbours_within_1.25_times_its_shortest_bonds_A": {"Al": [2.8, 2.8, 2.82, 2.83, 2.91, 2.91, 3.17, 3.17], "Sc": [2.82, 2.82, 2.92]}, "widening_over_the_clean_boundary_A": 0.01, "grains'_slide_from_the_start_A": 0.17, "largest_change_in_a_distance_under_3.5_A_from_the_start_A": 0.16, "guest's_Bader_charge_e": -1.44}, "notes_on_the_results": {"doubts": ["In r²SCAN and PBEsol and LAK this cell or the clean one lacks the second, refined self-consistent run, so their difference is less sure.", "In the transmission's longer slab r²SCAN leaves a force of 0.11 eV/Å on a relaxed atom."]}}], "the_boundary": {"about": "In r²SCAN, for the clean boundary in the periodic bicrystal. A bond joins unlike atoms within 3.61 Å. An atom is disturbed if its neighbours lie, as a root mean square, over a tenth of the shortest bond from their places in either grain.", "lattice_constants_A": [4.087, 4.087, 4.087], "energy_J_m2": 0.94, "excess_volume_A3_per_A2": 0.29, "repeat's_area_A2": 81.8, "the_boundary's_plane_is": "no mirror or glide plane", "disturbed_atoms_per_nm2": 31.8, "net_bonds_missing_per_nm2": 4.9, "shortest_distances_A": {"bicrystal": {"Al–Al": 2.67, "Al–Sc": 2.76, "Sc–Sc": 3.05}, "bulk": {"Al–Al": 2.89, "Al–Sc": 2.89, "Sc–Sc": 4.09}}}, "structure_at_1.22_guests_per_nm2": {"guest's_place_among_the_atoms_between_counted_from_0": 51, "repeat_in_the_plane_A": [[11.5587, 0.0, 0.0], [0.0, 7.0782, 0.0]], "lower_crystal": {"fills_the_heights_below_A": 3.113, "vectors_A": [[5.7793, 0.0, 0.0], [0.0, 7.0782, 0.0], [-2.8897, 2.3594, 1.6684]], "atoms_A": [["Sc", 5.78, 2.248, 6.032], ["Al", 4.335, 2.248, 8.535], ["Al", 7.224, 2.248, 8.535], ["Al", 5.78, 4.607, 7.701]]}, "atoms_between_A": [["Al", 1.45, 2.251, 3.526], ["Al", 4.33, 2.251, 3.526], ["Al", 7.229, 2.251, 3.526], ["Al", 10.109, 2.251, 3.526], ["Al", 0.0, 6.954, 4.372], ["Al", 5.78, 6.954, 4.37], ["Sc", 8.669, 6.959, 4.359], ["Sc", 2.89, 6.959, 4.359], ["Al", 10.117, 4.609, 5.215], ["Al", 1.442, 4.609, 5.215], ["Al", 4.338, 4.607, 5.215], ["Al", 7.221, 4.607, 5.215], ["Al", 8.67, 2.249, 6.011], ["Al", 2.889, 2.249, 6.011], ["Sc", 5.78, 2.238, 6.02], ["Sc", 0.0, 2.244, 6.019], ["Al", 10.111, 6.944, 6.872], ["Al", 1.448, 6.944, 6.872], ["Al", 4.33, 6.941, 6.873], ["Al", 7.229, 6.941, 6.873], ["Al", 0.0, 4.603, 7.754], ["Al", 5.78, 4.593, 7.747], ["Sc", 2.893, 4.599, 7.776], ["Sc", 8.666, 4.599, 7.776], ["Al", 10.113, 2.223, 8.466], ["Al", 1.446, 2.223, 8.466], ["Al", 7.226, 2.214, 8.469], ["Al", 4.333, 2.214, 8.469], ["Sc", 5.78, 6.949, 9.371], ["Sc", 0.0, 6.966, 9.376], ["Al", 8.668, 6.936, 9.406], ["Al", 2.891, 6.936, 9.407], ["Al", 1.448, 4.695, 10.491], ["Al", 10.111, 4.695, 10.491], ["Al", 7.228, 4.682, 10.524], ["Al", 4.331, 4.682, 10.524], ["Sc", 8.673, 2.284, 10.818], ["Sc", 2.885, 2.284, 10.818], ["Al", 0.0, 2.305, 10.88], ["Al", 5.779, 2.271, 10.882], ["Al", 1.468, 7.049, 11.922], ["Al", 10.091, 7.049, 11.922], ["Al", 4.299, 7.043, 11.932], ["Al", 7.26, 7.043, 11.932], ["Al", 7.192, 2.623, 13.118], ["Al", 4.367, 2.623, 13.118], ["Al", 1.388, 2.584, 13.129], ["Al", 10.17, 2.584, 13.129], ["Al", 5.779, 5.119, 13.64], ["Sc", 8.747, 5.006, 13.691], ["Sc", 2.811, 5.006, 13.691], ["Si", 0.0, 5.031, 13.872], ["Al", 4.364, 0.281, 14.654], ["Al", 7.194, 0.281, 14.654], ["Al", 10.175, 0.26, 14.657], ["Al", 1.384, 0.26, 14.657], ["Al", 8.669, 2.664, 15.515], ["Al", 2.89, 2.664, 15.515], ["Sc", 5.779, 2.675, 15.548], ["Sc", 0.0, 2.654, 15.568], ["Al", 4.338, 5.035, 16.269], ["Al", 7.22, 5.034, 16.269], ["Al", 10.124, 5.018, 16.306], ["Al", 1.435, 5.018, 16.306], ["Al", 5.779, 0.272, 17.147], ["Sc", 2.886, 0.274, 17.161], ["Sc", 8.672, 0.274, 17.161], ["Al", 0.0, 0.271, 17.157], ["Al", 4.331, 2.641, 18.001], ["Al", 7.227, 2.641, 18.002], ["Al", 10.11, 2.637, 18.012], ["Al", 1.448, 2.637, 18.012], ["Sc", 5.779, 5.002, 18.804], ["Al", 2.892, 4.998, 18.821], ["Al", 8.667, 4.998, 18.821], ["Sc", 0.0, 5.001, 18.819], ["Al", 10.112, 0.272, 19.671], ["Al", 7.222, 0.273, 19.666], ["Al", 4.336, 0.273, 19.666], ["Al", 1.446, 0.272, 19.671], ["Al", 0.0, 2.639, 20.51], ["Al", 5.779, 2.641, 20.504], ["Sc", 2.891, 2.636, 20.498], ["Sc", 8.668, 2.636, 20.498], ["Al", 1.45, 5.001, 21.337], ["Al", 10.108, 5.001, 21.337], ["Al", 7.228, 5.002, 21.334], ["Al", 4.331, 5.002, 21.334], ["Al", 2.89, 0.28, 22.173], ["Al", 8.668, 0.28, 22.173], ["Sc", 5.779, 0.281, 22.168], ["Sc", 0.0, 0.279, 22.168]], "upper_crystal": {"fills_the_heights_above_A": 22.595, "vectors_A": [[-5.7793, 0.0, 0.0], [0.0, -7.0782, 0.0], [2.8897, -2.3594, 1.6684]], "atoms_A": [["Sc", 0.0, 5.007, 18.842], ["Al", 1.445, 5.007, 21.344], ["Al", -1.445, 5.007, 21.344], ["Al", 0.0, 2.647, 20.51]]}}, "run_times": ["r²SCAN relaxation between two leads, in our DFT code (156 atoms): 12 s on one H200.", "r²SCAN relaxation of a bicrystal and its third vector, in our DFT code, 4 runs (120 to 240 atoms): 41 to 144 s each on 32 vCPUs (AMD EPYC, AMD EPYC 9755, Intel Xeon).", "r²SCAN relaxation between two leads, in our DFT code, 2 runs (156 to 312 atoms): 246 to 386 s each on 32 vCPUs (Intel Xeon).", "r²SCAN transmission in our DFT code (472 atoms): 409 s on one H100.", "PBEsol transmission in our DFT code (472 atoms): 382 s on one H100.", "LAK transmission in our DFT code (472 atoms): 4,005 s on one H100.", "r²SCAN transmission in our DFT code, 2 runs (236 atoms): 1,796 to 2,184 s each on 32 vCPUs (Intel Xeon).", "PBEsol transmission in our DFT code, 2 runs (236 atoms): 2,206 to 4,295 s each on 32 vCPUs (Intel Xeon).", "LAK transmission in our DFT code, 2 runs (236 atoms): 2,764 to 5,391 s each on 32 vCPUs (AMD EPYC)."]}